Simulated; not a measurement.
{"material": "amorphous SiO₂/largely crystalline HfO₂ with an oxide layer of 75% Ag and 25% Ti", "family": "dipole layers between amorphous silica and largely crystalline hafnia", "design": {"dopant": "Ag", "codopant": "Ti", "share": 25}, "added_cations_1e14_per_cm2": {"Ag": 5.44, "Ti": 1.81}, "method": "Learned potentials made this structure. NEP89 quenched the two films, and PET-MAD relaxed them, and then, with every mass set to 25 u, melted the middle of the stack at 5000 K, held it at 3200 K for 4.5 ps, cooled it to 1400 K in 9 ps and then to 100 K, and relaxed it. r²SCAN at 500 eV (PAW, Γ point, dipole correction) then relaxed it for up to 12 steps, towards 0.12 eV/Å. Atoms tagged 0 stayed where the potentials put them, and those tagged 2 moved as one body. The undoped stacks' and crystalline oxides' values were calculated beforehand in the DFT code, with the same PAW files. A threshold shift is the vacuum step of a blank, which is the same stack with a layer of HfO₂, less this stack's.", "check_against_measurements": "This method missed its check: for six elements, differences between mean shifts were 0.32 V off, where 0.25 was allowed and predicting no change gives 0.44. That supports a large change's direction, and not its size. The other quantities are unchecked. No measured shift was compared for Ag. Measured with Ti alone, in other stacks: about +0.25 V for 1 nm of its oxide (Maeng et al., Applied Physics Letters 96, 082905, 2010).", "limits": "There is no silicon channel, gate metal or fixed charge, and the layer was put at the interface by hand. The potentials have no explicit long-range electrostatics. PET-MAD's energies favour large dipoles more than r²SCAN's do, so it probably exaggerates differences between layers. The slab's free faces can set its gap. The melt's height is fixed by an assumed volume for each oxide, which the added thickness mostly repeats.", "note": "This is one small glass. Its step scatters from glass to glass by 0.6 to 1.2 V, depending on the layer, so only the mean of many is a prediction. A state's shares are as the DFT code divides it among the atoms, and another division would give other shares.", "zero_of_the_shifts": "The blank only adds HfO₂ to HfO₂, which should shift nothing, yet its vacuum step lies 0.26 ± 0.05 V from that of the stack with no layer, for an unknown cause. So the zero of these shifts is unsure by about that much, and those from the blank were mostly more negative than the measured ones.", "threshold_shift_of_all_cells_V": {"mean": -0.882, "standard_error": 0.079, "cells": 122, "mean_from_the_stack_with_no_layer": -0.603}, "r2SCAN": {"vacuum_step_hafnia_less_silica_eV": -2.563, "slab_gap_eV": 2.346, "highest_filled_state_shares": {"O": 0.53, "Si": 0.03, "Hf": 0.0, "Ag": 0.44, "Ti": 0.0}, "lowest_empty_state_shares": {"O": 0.35, "Si": 0.03, "Hf": 0.02, "Ag": 0.56, "Ti": 0.04}, "threshold_shift_V": 1.197, "largest_force_left_eV_per_angstrom": 0.044, "dopants": {"Ag": {"effective_coordination_number": 2.28, "oxygen_bond_angstrom": 2.204, "share_of_its_oxygens_on_Si": 0.78, "share_of_its_oxygens_on_Hf": 0.33}, "Ti": {"effective_coordination_number": 3.98, "oxygen_bond_angstrom": 1.831, "share_of_its_oxygens_on_Si": 0.43, "share_of_its_oxygens_on_Hf": 0.29}}, "Si_O_Si_bridges": 41, "oxygens_on_one_Si": 14, "O_O_bonds": 0}, "structure_from_the_learned_potentials": {"cell_angstrom": [10.5, 10.5, 29.0], "elements": "O O O O O Si Si O Si Si Si Si O O O O O O Si O O O Si O Si Si O Si Si O O O O O O Si O O O O Si O O O O Si Si Si O O O Si Si Si O O O O O O O Si O O O Si O O Si Si O O Hf O O O Hf Hf O O O O Hf O O Hf O O Hf O Hf O O O Hf O O O O O Hf Hf O O O O O O O Hf O O O O O O O Hf Hf Hf Hf O O O O O Hf O O Hf Hf O O Hf Hf O O Hf Hf O Hf Hf O O O Ag Ti O Ti Ag Ag O O O Ag O Ag O Ag", "tags": "000111011101001011000011101100111010001100010100101011000010011110001111122112112121112111222211122221122222211211121122211122222212112112111221111111111111111", "positions_angstrom": [[0.65, 7.372, 8.852], [7.923, 1.244, 9.081], [8.606, 9.774, 6.068], [9.643, 9.143, 13.285], [3.894, 0.168, 13.467], [7.509, 7.331, 10.151], [7.054, 9.508, 6.51], [6.683, 8.666, 10.489], [7.944, 2.869, 9.436], [5.845, 5.831, 12.067], [3.577, 5.791, 7.443], [3.326, 1.414, 12.622], [9.646, 9.429, 8.375], [1.666, 3.479, 5.516], [9.096, 7.701, 10.359], [0.365, 2.667, 7.614], [0.229, 3.679, 12.536], [4.738, 5.483, 10.894], [6.63, 6.561, 7.246], [2.725, 1.775, 7.137], [2.504, 6.864, 6.843], [7.392, 6.573, 8.69], [1.472, 1.229, 16.085], [2.395, 0.749, 11.458], [7.528, 3.98, 13.778], [6.426, 0.661, 8.818], [5.425, 0.803, 10.086], [9.612, 2.734, 11.867], [10.016, 9.482, 6.807], [9.395, 3.806, 5.743], [9.094, 3.33, 10.45], [7.235, 6.178, 11.257], [0.545, 9.406, 10.648], [0.58, 0.2, 6.624], [6.933, 3.525, 15.242], [1.262, 1.297, 7.627], [8.175, 3.65, 8.056], [7.003, 2.709, 5.816], [6.516, 3.153, 10.181], [5.399, 7.067, 12.948], [0.353, 3.848, 6.467], [1.536, 0.612, 9.056], [5.041, 6.431, 7.534], [3.946, 3.226, 9.774], [3.737, 4.37, 6.697], [8.0, 10.365, 16.513], [5.783, 1.675, 6.126], [3.136, 2.977, 6.132], [8.344, 2.73, 12.926], [4.432, 2.27, 5.399], [2.922, 1.922, 16.213], [7.929, 3.869, 6.469], [3.472, 4.729, 10.241], [1.046, 0.452, 10.634], [6.676, 9.743, 8.083], [6.801, 7.912, 6.341], [5.627, 1.62, 7.76], [6.175, 0.134, 5.684], [3.079, 7.342, 16.164], [0.434, 5.36, 7.084], [0.163, 8.031, 6.39], [10.248, 8.493, 9.571], [10.341, 1.328, 11.359], [6.249, 4.483, 12.899], [4.644, 2.202, 12.031], [0.928, 6.899, 7.297], [2.892, 5.455, 8.874], [7.207, 5.324, 6.359], [5.124, 2.379, 10.508], [1.782, 4.033, 12.84], [2.48, 2.631, 13.313], [2.364, 4.591, 11.423], [10.219, 2.269, 18.172], [1.578, 10.492, 21.588], [10.322, 8.097, 23.598], [10.178, 3.716, 19.701], [7.024, 7.646, 18.246], [3.325, 1.408, 22.072], [0.192, 7.436, 15.985], [10.332, 0.84, 19.843], [6.826, 0.038, 23.543], [8.601, 3.432, 17.708], [10.323, 6.657, 22.075], [5.154, 6.798, 18.073], [1.826, 5.107, 14.064], [8.483, 4.854, 19.424], [5.074, 7.771, 21.785], [5.268, 1.415, 17.922], [1.748, 10.311, 19.401], [3.48, 3.962, 19.609], [5.074, 9.245, 23.173], [8.585, 5.243, 21.589], [3.324, 0.039, 23.545], [8.571, 7.769, 21.787], [3.567, 2.618, 17.992], [3.3, 1.191, 19.816], [6.907, 6.38, 19.962], [6.82, 8.097, 23.601], [5.074, 2.523, 21.781], [6.826, 5.288, 23.544], [5.074, 3.994, 23.172], [1.531, 4.783, 19.528], [9.329, 9.822, 15.849], [10.327, 5.288, 23.548], [3.324, 5.29, 23.546], [3.325, 8.099, 23.599], [8.585, 10.491, 21.589], [1.577, 5.242, 21.589], [10.326, 0.037, 23.546], [10.327, 7.239, 18.028], [6.717, 3.894, 19.286], [8.575, 2.52, 21.786], [3.274, 6.45, 19.922], [1.302, 8.494, 18.727], [8.99, 8.583, 18.764], [1.574, 7.77, 21.788], [7.12, 1.068, 15.895], [3.143, 7.482, 18.169], [3.323, 6.659, 22.074], [6.822, 6.658, 22.075], [1.575, 9.244, 23.174], [3.654, 9.35, 18.843], [4.964, 3.964, 17.464], [1.247, 0.602, 17.657], [5.079, 10.496, 21.588], [10.326, 2.847, 23.596], [8.575, 9.243, 23.174], [6.823, 2.849, 23.598], [1.577, 2.52, 21.785], [1.577, 3.993, 23.173], [8.386, 10.282, 19.601], [3.327, 2.848, 23.598], [6.583, 9.166, 19.519], [5.132, 5.131, 19.376], [6.824, 1.41, 22.073], [8.489, 6.211, 17.85], [1.293, 0.092, 14.977], [8.578, 3.994, 23.173], [5.161, 0.136, 19.458], [6.891, 1.137, 20.024], [6.738, 2.843, 17.075], [10.326, 1.407, 22.072], [5.076, 5.244, 21.587], [1.57, 3.158, 18.267], [1.579, 7.991, 13.943], [4.171, 8.13, 14.338], [1.714, 6.709, 15.082], [8.595, 5.155, 14.028], [0.133, 9.141, 14.704], [5.538, 0.588, 14.628], [8.91, 7.093, 13.234], [1.558, 5.998, 17.907], [7.034, 9.1, 16.851], [0.197, 2.254, 16.156], [7.98, 9.644, 12.014], [8.57, 0.75, 17.847], [10.086, 4.13, 15.211], [10.324, 6.265, 19.875], [5.139, 9.318, 11.991]]}, "structure_after_r2SCAN": {"cell_angstrom": [10.5, 10.5, 29.0], "elements": "O O O O O Si Si O Si Si Si Si O O O O O O Si O O O Si O Si Si O Si Si O O O O O O Si O O O O Si O O O O Si Si Si O O O Si Si Si O O O O O O O Si O O O Si O O Si Si O O Hf O O O Hf Hf O O O O Hf O O Hf O O Hf O Hf O O O Hf O O O O O Hf Hf O O O O O O O Hf O O O O O O O Hf Hf Hf Hf O O O O O Hf O O Hf Hf O O Hf Hf O O Hf Hf O Hf Hf O O O Ag Ti O Ti Ag Ag O O O Ag O Ag O Ag", "tags": "000111011101001011000011101100111010001100010100101011000010011110001111122112112121112111222211122221122222211211121122211122222212112112111221111111111111111", "positions_angstrom": [[0.65, 7.372, 8.852], [7.923, 1.244, 9.081], [8.606, 9.774, 6.068], [9.739, 8.712, 13.048], [4.036, 0.049, 13.368], [7.491, 7.258, 10.166], [7.054, 9.508, 6.51], [6.563, 8.511, 10.514], [7.966, 2.856, 9.426], [5.921, 5.682, 12.077], [3.577, 5.791, 7.443], [3.396, 1.262, 12.532], [9.646, 9.429, 8.375], [1.666, 3.479, 5.516], [9.047, 7.726, 10.357], [0.365, 2.667, 7.614], [0.238, 3.604, 12.506], [4.751, 5.409, 10.936], [6.63, 6.561, 7.246], [2.725, 1.775, 7.137], [2.504, 6.864, 6.843], [7.392, 6.573, 8.69], [1.707, 0.712, 15.815], [2.516, 0.541, 11.377], [7.579, 3.711, 13.723], [6.426, 0.661, 8.818], [5.44, 0.788, 10.087], [9.672, 2.619, 11.801], [10.016, 9.482, 6.807], [9.395, 3.806, 5.743], [9.162, 3.262, 10.412], [7.291, 6.045, 11.234], [0.587, 9.332, 10.626], [0.58, 0.2, 6.624], [6.986, 3.064, 15.108], [1.262, 1.297, 7.627], [8.175, 3.65, 8.056], [7.003, 2.709, 5.816], [6.555, 3.142, 10.2], [5.539, 6.856, 13.054], [0.353, 3.848, 6.467], [1.536, 0.612, 9.056], [5.041, 6.431, 7.534], [4.006, 3.204, 9.696], [3.737, 4.37, 6.697], [8.24, 9.83, 16.265], [5.783, 1.675, 6.126], [3.136, 2.977, 6.132], [8.399, 2.518, 12.836], [4.432, 2.27, 5.399], [3.17, 1.371, 15.971], [7.929, 3.869, 6.469], [3.503, 4.68, 10.207], [1.112, 0.355, 10.609], [6.676, 9.743, 8.083], [6.801, 7.912, 6.341], [5.627, 1.62, 7.76], [6.175, 0.134, 5.684], [3.387, 7.03, 15.954], [0.434, 5.36, 7.084], [0.163, 8.031, 6.39], [10.224, 8.473, 9.565], [10.456, 1.253, 11.35], [6.338, 4.299, 12.858], [4.636, 2.19, 11.995], [0.928, 6.899, 7.297], [2.892, 5.455, 8.874], [7.207, 5.324, 6.359], [5.155, 2.368, 10.482], [1.825, 3.807, 12.749], [2.423, 2.366, 13.22], [2.387, 4.42, 11.362], [10.471, 1.678, 17.931], [1.855, 9.818, 21.325], [10.599, 7.423, 23.335], [10.44, 3.108, 19.456], [7.29, 7.037, 17.95], [3.602, 0.734, 21.809], [0.475, 7.016, 15.759], [10.602, 0.216, 19.593], [7.104, -0.635, 23.28], [8.864, 2.849, 17.462], [10.6, 5.983, 21.812], [5.415, 6.197, 17.82], [2.001, 4.773, 14.035], [8.758, 4.252, 19.142], [5.351, 7.098, 21.522], [5.526, 0.819, 17.68], [2.002, 9.714, 19.122], [3.734, 3.338, 19.394], [5.352, 8.571, 22.91], [8.862, 4.569, 21.326], [3.601, -0.635, 23.282], [8.848, 7.095, 21.524], [3.807, 2.008, 17.765], [3.574, 0.573, 19.57], [7.187, 5.757, 19.686], [7.098, 7.424, 23.338], [5.351, 1.849, 21.518], [7.103, 4.614, 23.281], [5.352, 3.32, 22.909], [1.802, 4.189, 19.258], [9.576, 9.314, 15.617], [10.604, 4.614, 23.285], [3.602, 4.616, 23.283], [3.602, 7.425, 23.336], [8.862, 9.818, 21.326], [1.854, 4.568, 21.326], [10.604, -0.637, 23.283], [10.605, 6.652, 17.758], [6.977, 3.281, 19.006], [8.852, 1.846, 21.523], [3.552, 5.816, 19.674], [1.557, 7.896, 18.518], [9.246, 7.965, 18.488], [1.851, 7.096, 21.525], [7.407, 0.57, 15.65], [3.422, 6.908, 17.93], [3.6, 5.985, 21.811], [7.099, 5.985, 21.812], [1.852, 8.57, 22.911], [3.91, 8.754, 18.611], [5.169, 3.386, 17.265], [1.503, 0.021, 17.377], [5.356, 9.822, 21.325], [10.603, 2.173, 23.333], [8.852, 8.569, 22.911], [7.1, 2.175, 23.334], [1.854, 1.846, 21.521], [1.854, 3.319, 22.91], [8.652, 9.65, 19.336], [3.604, 2.174, 23.335], [6.845, 8.536, 19.249], [5.373, 4.519, 19.107], [7.101, 0.736, 21.81], [8.776, 5.614, 17.57], [1.498, -0.352, 14.651], [8.855, 3.32, 22.91], [5.431, -0.488, 19.195], [7.159, 0.499, 19.769], [6.96, 2.287, 16.896], [10.603, 0.733, 21.809], [5.353, 4.57, 21.324], [1.829, 2.568, 18.034], [1.808, 7.613, 13.652], [4.625, 8.218, 14.434], [2.018, 6.416, 14.867], [8.64, 4.841, 14.147], [0.33, 8.694, 14.386], [5.842, 0.311, 14.314], [8.972, 6.702, 13.205], [1.852, 5.429, 17.637], [7.272, 8.564, 16.612], [0.442, 1.744, 15.935], [7.74, 9.286, 12.378], [8.808, 0.17, 17.622], [10.195, 3.668, 15.14], [10.596, 5.646, 19.609], [5.049, 9.206, 11.861]]}, "run_times": ["melt and quench of 2 cells with the learned potential PET-MAD, 64 runs (159 atoms): 2,038 to 5,096 s each on 4 vCPUs (AMD EPYC, Intel Xeon).", "r²SCAN relaxation, 122 runs (159 atoms): 91 to 1,051 s each on 16 vCPUs (AMD EPYC, Intel Xeon).", "HSE06 single point, 4 runs (159 atoms): 439 to 852 s each on 16 vCPUs (AMD EPYC, Intel Xeon)."]}